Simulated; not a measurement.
{"formula": "Ag3Br2Cl", "space_group": "P3m1", "property": "effective masses", "method": {"name": "r²SCAN+rVV10 without spin–orbit coupling or phonons, as the bare bands' conductivity masses, averaged over each edge's carriers at 300 K", "program": "The DFT code and BoltzTraP2 26.3.1"}, "notes": ["A carrier's mass is the harmonic mean over directions.", "The distance to the next band is the least at one k-point, among the states within 0.1 eV of the edge.", "Spin–orbit coupling splits a degenerate valence top, and can make the holes' density-of-states mass lighter.", "The remaining notes are on the crystal's structure and ground state.", "r²SCAN+rVV10 puts Cu's and Ag's filled d levels too high, so such a compound's gap is typically 1 to 2 eV too narrow, and can close."], "caution": "Some of these results are doubtful; see the notes after them.", "structure": {"cell": {"a": 4.319, "c": 10.555}, "sites": [["Ag", "1a", 0, 0, 0], ["Ag", "1b", "1/3", "2/3", 0.3479], ["Ag", "1c", "2/3", "1/3", 0.6556], ["Br", "1a", 0, 0, 0.7469], ["Br", "1b", "1/3", "2/3", 0.0925], ["Cl", "1c", "2/3", "1/3", 0.4125]], "relaxed_in": "r²SCAN+rVV10", "starting_structure": "a calculated one from the Alexandria database"}, "values": {"electron_mass_mₑ": 0.27, "electron_masses_by_direction_mₑ": {"in the ab plane": 0.27, "along c": 0.28}, "electron_density_of_states_mass_mₑ": 0.27, "effective_density_of_conduction_states_at_300_K_per_cm3": 3.4e+18, "conduction_bottom_at": "Γ", "distance_to_the_next_conduction_band_eV": 1.72, "hole_mass_mₑ": 1.4, "hole_masses_by_direction_mₑ": {"in the ab plane": 1.1, "along c": 3.3}, "hole_density_of_states_mass_mₑ": 2.6, "effective_density_of_valence_states_at_300_K_per_cm3": 1.1e+20, "valence_top_at": "Γ", "distance_to_the_next_valence_band_eV": 0.0}, "ground_state": {"method": "r²SCAN+rVV10", "program": "dft", "energy_above_hull_meV_per_atom": 84, "magnetic_order": "none"}, "notes_on_the_results": {"notes": ["Two bands meet at the valence top, to within 5 meV.", "The gap of these bands, 1.41 eV, is well under HSE06's with spin–orbit coupling, 2.36, so a light band's mass is probably too light."], "on_the_method": {"known_error": "These bands' gap is far from HSE06's, which our tests don't cover, and a light band's mass can then be off by a factor of two or more."}}, "run_times": {"this_property": ["r²SCAN+rVV10 single point with band energies, 3 runs (6 atoms, 81 k-points): from 7 s (bands at 34 k-points) to 15 s (bands at 120 k-points) on 4 vCPUs, summing to 35 s.", "r²SCAN+rVV10 single point with band energies, 3 runs (6 atoms, 81 k-points): from 5 s (bands at 184 k-points) to 14 s (bands at 320 k-points) on 16 vCPUs (AMD EPYC), summing to 26 s.", "BoltzTraP2, band interpolation and Boltzmann transport (6 atoms, 6 bands, 364 irreducible k-points): 35 s on 4 vCPUs (Intel Xeon).", "Together these used 12 vCPU-minutes."]}}